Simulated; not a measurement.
{"formula": "HoB2", "space_group": "P6/mmm", "property": "relaxed structure and ground state", "method": {"name": "r²SCAN+D4", "program": "our DFT code", "in_general": "The crystal is relaxed with density functional theory in our DFT code, a plane-wave PAW code, using r²SCAN+D4, with spin. That is r²SCAN, a meta-GGA functional, with the D4 correction for dispersion forces. DFT starts from a learned potential's guess (PET-MAD or PET-OMat) where that lies near the starting structure, and from the starting structure too where the guess goes far. A few collinear magnetic orders are tried wherever a moment survives, and the relaxation keeps the starting symmetry unless such an order lowers it. All this is at 0 K, for perfectly ordered crystals, without zero-point energy, spin–orbit coupling or a Hubbard U. D4 adds an attraction between pairs of atoms, whose strength goes by their elements, their numbers of neighbours and their estimated charges, and a term for triples. For many elements the pairs' strength can change abruptly with the number of neighbours, which put steps of up to 40 meV per atom in the energies of their measured crystals as we scaled the cells. Such steps turned up with Be, Na, Mg, K, Ca, Cr, Mn, Fe, Co, Ni, Rb, Sr, Tc, Ru, Pd, In, Sn, Cs, Ba, Eu, Re, Os, Tl and Pb, though seldom with some of them. Smaller ones, of up to about 7 meV per atom, also turned up with some of the other elements, most often Mo and W.", "caveats": ["Holding 4f in the core leaves false steps in formation energy. Beyond La's own error against measurement, our sesquioxides in plain r²SCAN are bound too weakly by 0.4 eV for each Pr, 0.25 for Nd and 0.1 for Sm, and too strongly by up to 0.1 for Tb to Er and 0.2 for Tm.", "The steps are smaller in alloys. The energy above competing phases mostly cancels these steps. A frozen 4f shell overstates the lanthanides' contraction. In our r²SCAN tests against measured cells, insulators' volumes were typically 2% too large with Pr or Nd and 1 to 2% too small with Dy to Tm, against 0.5% too large with Y, La or Lu.", "Our PAW files hold the 4f electrons of Ho in the core, as those of a trivalent ion, so its 4f moments and levels are left out unless a method treats that shell by name."]}, "notes": ["Ho is calculated as trivalent, with its 4f electrons held in the core, so their moment and levels are left out. Its PAW file is pslibrary's, regenerated by Quantum ESPRESSO 7.5's atomic code with an added f projector that was set by agreement with VASP.", "Holding 4f in the core leaves false steps in formation energy. Beyond La's own error against measurement, our sesquioxides in plain r²SCAN are bound too weakly by 0.4 eV for each Pr, 0.25 for Nd and 0.1 for Sm, and too strongly by up to 0.1 for Tb to Er and 0.2 for Tm. Gd's and Lu's, with 4f in the valence, are 0.15 and 0.2 too weak on that scale. The steps are smaller in alloys. The energy above competing phases mostly cancels these steps. A frozen 4f shell overstates the lanthanides' contraction. In our r²SCAN tests against measured cells, insulators' volumes were typically 2% too large with Pr or Nd and 1 to 2% too small with Dy to Tm, against 0.5% too large with Y, La or Lu."], "values": {"volume_Å3_per_atom": 11.77, "density_g_per_cm3": 8.77, "formation_energy_eV_per_atom": -0.711, "band_gap_eV": 0.0, "magnetic_order_without_4f_moments": "none"}, "structure": {"cell": {"a": 3.27, "c": 3.812}, "sites": [["Ho", "1a", 0, 0, 0], ["B", "2d", "1/3", "2/3", 0.5]], "relaxed_in": "r²SCAN+D4", "starting_structure": "a measured one from the Crystallography Open Database", "before_relaxation": {"space_group": "P6/mmm", "cell": {"a": 3.281, "c": 3.813}, "sites": [["Ho", "1a", 0, 0, 0], ["B", "2d", "1/3", "2/3", 0.5]]}}, "measured": ["Measured at an unlisted temperature: a = 3.281 Å and c = 3.813 Å (Institute of Physics, Conference Series 37, 255, 1978; COD 1510717). The relaxed volume is 0.7% smaller."], "notes_on_the_results": {"notes": ["Relaxed HoB₂: space group P6/mmm, 3 atoms in the primitive cell, 11.77 Å³ per atom, 8.77 g/cm³", "Neighbours: Ho has 12 B at 2.68 Å and 6 Ho at 3.27 Å. B has 3 B at 1.89 Å and 6 Ho at 2.68 Å.", "Formation energy: −0.711 eV per atom, from hcp Ho (space group P6_3/mmc, with weak ferromagnetic 5d moments in r²SCAN+D4) and α-rhombohedral B (space group R-3m).", "Magnetism: no moments. No lower state came from starting with parallel spins. Ho's 4f moment is left out, since its 4f electrons are held in the core.", "Band gap (r²SCAN+D4): none, so it is a metal. The density of states at the Fermi level, averaged over about 0.1 eV, is 0.28 per eV per atom."]}, "run_times": {"this_calculation": ["Our DFT code, r²SCAN+D4 single point, 4 runs (3 atoms): from 3 s (294 k-points, spin-polarised) to 3 s (1,089 k-points, spin-polarised, light settings) on 4 vCPUs (AMD EPYC), summing to 12 s.", "Our DFT code, r²SCAN+D4 relaxation, 2 runs (3 atoms): 4 s (1,440 k-points, 5 steps) and 9 s (7,200 k-points, 7 steps) on 4 vCPUs (AMD EPYC).", "Our DFT code, r²SCAN+D4 single point with band energies (3 atoms, 1,440 k-points, bands at 414 k-points): 3 s on 4 vCPUs (AMD EPYC).", "Together these used 1.9 vCPU-minutes."]}}